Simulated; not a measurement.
{"formula": "LiTaF6", "space_group": "R-3", "property": "quasiparticle band gap", "method": {"name": "G₀W₀ from r²SCAN, without phonons or spin–orbit coupling, but for the values that name the coupling", "program": "dft", "known_error": "We have no test on such halides, and in our tests on 47 oxides of early transition metals G₀W₀ from r²SCAN was 0.3 eV wider than the measured band gaps on average, and 1.2 above the edges of absorption."}, "notes": ["For the gap with spin–orbit coupling, each band edge is moved as the coupling moves it in r²SCAN.", "Excitons absorb light below this gap: in our calculations on halides by 0.1 eV in a network with a narrow gap, as in PbI₂, and by 0.5 to 2.3 eV where the gap is wide or the complexes are separate, as in NaCl, LiF and Cs₂TiBr₆.", "The DFT code gives the quasiparticle levels, and our own scripts extrapolate them in plane waves and k-points and interpolate them onto a denser mesh of k-points.", "Coordinates of k are in the reciprocal axes of the conventional cell."], "values": {"band_gap_eV": 11.31, "gap_type": "indirect, but nearly direct", "valence_top_at": "Γ", "conduction_bottom_at": "zone-boundary point k = (0.5, 0, 0.5)", "least_direct_gap_eV": 11.36, "least_direct_gap_at": "near k = (0.38, 0, 0)", "numerical_error_eV": 0.08, "quasiparticle_weight_at_valence_top": 0.79, "quasiparticle_weight_at_conduction_bottom": 0.85, "gap_between_the_same_states_in_r²SCAN_eV": 7.12, "gap_between_the_same_states_with_bare_exchange_eV": 20.2, "band_gap_with_spin_orbit_eV": 11.16, "least_direct_gap_with_spin_orbit_eV": 11.22}, "structure": {"cell": {"a": 5.205, "c": 13.618}, "sites": [["Li", "3a", 0, 0, 0], ["Ta", "3b", 0, 0, 0.5], ["F", "18f", 0.0088, 0.4023, 0.2475]], "relaxed_in": "r²SCAN", "starting_structure": "a calculated one from the Materials Project"}, "ground_state": {"method": "r²SCAN", "program": "dft", "energy_above_hull_meV_per_atom": 0, "band_gap_eV": 7.12, "band_gap_with_spin_orbit_eV": 6.97, "magnetic_order": "none"}, "notes_on_the_results": {"notes": ["Other k-points, in another valley or along a flat band, lie so near an edge in energy that whether the gap is direct is too close to tell. Taken at face value, the valence band is 0.01 eV lower at a point near k = (0.12, 0.12, 0) than at Γ, and the conduction band is 0.02 eV higher at a point near k = (0.25, 0.25, 0) than at the zone-boundary point k = (0.5, 0, 0.5).", "On 64 k-points, with the screening and the empty bands cut off at 100 eV, G₀W₀'s gap is an unconverged 11.06 eV. Extrapolating the mesh, from 27 and 64 points, changes that by 0.00 eV. Extrapolating the basis, by runs with harder PAW files and cutoffs of up to 400 eV on a coarser mesh, and by a remainder that is fitted to higher cutoffs in small cells, changes it by +0.25 eV. The numerical error is about ±0.08 eV, mostly from the basis.", "Leaving out phonons usually makes so wide a gap wider than the real one, but G₀W₀ itself can fall short here, and the two errors then partly cancel: against measured gaps with the phonons' narrowing removed, G₀W₀ from r²SCAN was 0.3 eV too narrow in MgO and 0.9 in LiF."]}, "run_times": {"this_property": ["G₀W₀@r²SCAN quasiparticle energies with their ground state, 5 runs (8 atoms): from 5 s (4 k-points, 271 bands, 100 eV screening cutoff) to 25 s (4×4×4 k-mesh, 271 bands, 100 eV screening cutoff) on 4 vCPUs (Intel Xeon), summing to 73 s.", "G₀W₀@r²SCAN quasiparticle energies with their ground state (8 atoms, 4 k-points, 1,971 bands, 400 eV screening cutoff): 19 s on 16 vCPUs (Intel Xeon).", "r²SCAN single point with band energies, 2 runs (8 atoms, 98 k-points): 5 s (bands at 5 k-points) and 5 s (bands at 1 k-point) on 4 vCPUs (Intel Xeon).", "r²SCAN+SOC single point with band energies (8 atoms, 98 k-points, with a search for the band edges over many further k-points): 3 s on 16 vCPUs (AMD EPYC).", "Together these used 11 vCPU-minutes."]}}